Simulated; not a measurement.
{"material": "amorphous SiO₂/largely crystalline HfO₂ with an oxide layer of 75% Ta and 25% Ga", "family": "dipole layers between amorphous silica and largely crystalline hafnia", "design": {"dopant": "Ga", "codopant": "Ta", "share": 75}, "added_cations_1e14_per_cm2": {"Ga": 1.81, "Ta": 5.44}, "method": "Learned potentials made this structure. NEP89 quenched the two films, and PET-MAD relaxed them, and then, with every mass set to 25 u, melted the middle of the stack at 5000 K, held it at 3200 K for 4.5 ps, cooled it to 1400 K in 9 ps and then to 100 K, and relaxed it. r²SCAN at 500 eV (PAW, Γ point, dipole correction) then relaxed it for up to 12 steps, towards 0.12 eV/Å. Atoms tagged 0 stayed where the potentials put them, and those tagged 2 moved as one body. The undoped stacks' and crystalline oxides' values were calculated beforehand in the DFT code, with the same PAW files. A threshold shift is the vacuum step of a blank, which is the same stack with a layer of HfO₂, less this stack's.", "check_against_measurements": "This method missed its check: for six elements, differences between mean shifts were 0.32 V off, where 0.25 was allowed and predicting no change gives 0.44. That supports a large change's direction, and not its size. The other quantities are unchecked. No measured shift was compared for Ga.", "limits": "There is no silicon channel, gate metal or fixed charge, and the layer was put at the interface by hand. The potentials have no explicit long-range electrostatics. PET-MAD's energies favour large dipoles more than r²SCAN's do, so it probably exaggerates differences between layers. The slab's free faces can set its gap. The melt's height is fixed by an assumed volume for each oxide, which the added thickness mostly repeats.", "note": "This is one small glass. Its step scatters from glass to glass by 0.6 to 1.2 V, depending on the layer, so only the mean of many is a prediction. A state's shares are as the DFT code divides it among the atoms, and another division would give other shares.", "zero_of_the_shifts": "The blank only adds HfO₂ to HfO₂, which should shift nothing, yet its vacuum step lies 0.26 ± 0.05 V from that of the stack with no layer, for an unknown cause. So the zero of these shifts is unsure by about that much, and those from the blank were mostly more negative than the measured ones. This layer's mean shift is negative from the blank and positive from the stack with no layer, so the calculation doesn't show which way it moves a threshold.", "threshold_shift_of_all_cells_V": {"mean": -0.124, "standard_error": 0.075, "cells": 127, "mean_from_the_stack_with_no_layer": 0.145}, "r2SCAN": {"vacuum_step_hafnia_less_silica_eV": -1.974, "slab_gap_eV": 4.169, "highest_filled_state_shares": {"O": 0.95, "Si": 0.03, "Hf": 0.0, "Ta": 0.0, "Ga": 0.01}, "lowest_empty_state_shares": {"O": 0.35, "Si": 0.01, "Hf": 0.13, "Ta": 0.51, "Ga": 0.01}, "threshold_shift_V": 0.144, "largest_force_left_eV_per_angstrom": 0.107, "dopants": {"Ga": {"effective_coordination_number": 3.82, "oxygen_bond_angstrom": 1.832, "share_of_its_oxygens_on_Si": 0.57, "share_of_its_oxygens_on_Hf": 0.14}, "Ta": {"effective_coordination_number": 4.91, "oxygen_bond_angstrom": 1.932, "share_of_its_oxygens_on_Si": 0.21, "share_of_its_oxygens_on_Hf": 0.61}}, "Si_O_Si_bridges": 42, "oxygens_on_one_Si": 12, "O_O_bonds": 0}, "structure_from_the_learned_potentials": {"cell_angstrom": [10.5, 10.5, 29.0], "elements": "O O Si O O Si O O O O Si Si O Si O O Si Si Si O Si O O O Si Si O O O O Si Si O O O O Si O O O O O Si O Si Si O Si O O O O Si O O O O O O O O Si O Si Si Si O O Si O O O O O Hf O O O O O O Hf Hf Hf Hf O Hf Hf O O O O O O O Hf O Hf O O O O O O Hf O Hf Hf O O Hf O Hf O O O O O Hf Hf Hf O O Hf O O O Hf O O O Hf Hf O O Hf O O O O Hf Hf O O O O O O Ta Ta O O Ta O Ta O O Ta O O O O Ga O O O O O Ta Ga", "tags": "10011100110111100111001010010100011010000001010000110001011001111111010121122121211112211111222221211221122211222122111111112222111221221211222211111111111111111111111111", "positions_angstrom": [[8.95, 3.42, 12.058], [4.109, 6.675, 7.192], [1.584, 4.051, 7.716], [9.538, 9.283, 11.708], [7.065, 4.806, 10.912], [2.101, 3.432, 10.489], [2.352, 7.379, 5.439], [8.678, 5.124, 7.333], [2.795, 2.09, 9.842], [8.974, 3.422, 9.443], [1.629, 8.667, 6.16], [7.385, 3.713, 12.071], [10.105, 6.466, 12.667], [1.394, 9.053, 9.275], [3.246, 7.676, 14.825], [1.655, 8.47, 7.786], [7.398, 9.168, 8.249], [2.886, 8.359, 13.377], [9.31, 10.118, 10.362], [4.88, 5.583, 16.164], [3.836, 0.393, 6.017], [2.869, 3.189, 7.248], [2.997, 7.15, 12.31], [0.127, 3.354, 7.552], [3.656, 5.667, 12.123], [7.943, 5.652, 5.969], [7.91, 9.407, 5.149], [0.041, 9.971, 9.294], [6.96, 10.434, 7.329], [1.216, 7.878, 10.35], [5.672, 6.67, 7.612], [6.789, 10.482, 5.708], [5.194, 10.15, 5.467], [2.689, 10.0, 9.608], [3.84, 9.646, 13.161], [5.534, 3.272, 6.374], [10.408, 5.883, 14.132], [0.074, 8.82, 5.672], [6.182, 8.06, 8.308], [6.534, 6.389, 6.281], [7.602, 4.289, 5.096], [2.514, 9.981, 5.766], [3.943, 3.288, 6.018], [4.998, 0.837, 10.046], [9.007, 8.393, 5.874], [4.297, 0.626, 13.69], [3.984, 0.674, 7.623], [2.973, 6.073, 6.186], [8.116, 2.613, 6.999], [3.692, 1.853, 5.264], [0.69, 2.887, 11.028], [1.828, 4.437, 9.265], [9.042, 3.619, 7.847], [3.614, 4.779, 5.364], [7.008, 1.477, 5.063], [4.734, 5.932, 10.945], [8.846, 6.849, 5.322], [2.757, 4.372, 11.675], [6.934, 7.174, 14.759], [8.65, 8.45, 7.473], [5.913, 5.393, 8.58], [3.582, 0.783, 9.215], [9.196, 1.179, 10.706], [9.619, 2.714, 10.769], [5.214, 2.035, 11.119], [5.67, 4.901, 10.113], [9.858, 4.39, 14.45], [4.963, 3.435, 10.272], [7.038, 2.917, 5.833], [7.899, 9.643, 9.686], [1.665, 5.462, 6.938], [4.29, 1.675, 12.438], [0.46, 5.987, 23.93], [0.52, 2.946, 16.837], [10.334, 2.289, 18.658], [8.1, 7.728, 21.921], [5.38, 0.733, 22.117], [2.338, 6.212, 16.725], [8.145, 2.477, 23.876], [3.351, 1.617, 17.833], [0.455, 2.487, 23.935], [5.454, 9.181, 18.201], [2.549, 7.739, 19.852], [9.136, 3.535, 16.017], [2.554, 4.362, 19.905], [0.453, 9.49, 23.937], [6.852, 4.228, 23.503], [8.003, 7.613, 19.729], [9.266, 9.336, 20.285], [0.766, 1.108, 15.052], [6.36, 4.357, 18.32], [1.438, 8.124, 18.202], [8.1, 4.226, 21.918], [8.145, 9.473, 23.882], [5.379, 4.233, 22.113], [1.602, 7.738, 23.508], [0.13, 0.735, 22.119], [2.664, 0.773, 19.687], [2.85, 7.744, 21.921], [3.991, 2.388, 20.241], [1.436, 9.599, 20.149], [8.1, 0.725, 21.923], [5.379, 7.736, 22.115], [7.58, 4.832, 16.014], [5.152, 2.634, 18.437], [0.128, 7.738, 22.121], [4.264, 2.484, 22.402], [6.851, 7.728, 23.506], [3.894, 4.395, 18.404], [1.43, 2.665, 19.802], [1.6, 0.738, 23.511], [8.149, 5.972, 23.876], [9.516, 2.482, 22.405], [9.184, 2.513, 20.335], [5.703, 2.481, 23.93], [2.896, 9.489, 23.881], [1.135, 0.675, 18.073], [9.085, 0.661, 18.433], [7.899, 4.244, 19.795], [8.375, 8.082, 15.958], [10.494, 9.512, 18.661], [6.119, 0.723, 18.187], [6.602, 5.994, 20.113], [7.639, 0.679, 19.843], [2.851, 4.236, 21.917], [2.901, 5.988, 23.871], [2.898, 2.491, 23.879], [9.518, 5.982, 22.404], [1.545, 5.655, 14.21], [8.207, 1.799, 15.722], [4.066, 6.022, 20.305], [9.514, 9.485, 22.408], [6.849, 0.728, 23.508], [6.748, 9.33, 19.842], [5.707, 5.982, 23.927], [4.268, 5.985, 22.399], [9.116, 5.947, 20.22], [0.13, 4.233, 22.119], [1.54, 6.004, 19.875], [9.054, 8.168, 17.955], [1.605, 4.235, 23.506], [4.263, 9.485, 22.406], [5.702, 9.481, 23.934], [2.85, 0.742, 21.924], [6.502, 7.35, 18.062], [3.339, 1.071, 14.917], [6.84, 4.289, 13.472], [2.749, 3.501, 15.674], [5.273, 5.902, 18.705], [2.658, 8.186, 16.649], [9.813, 6.834, 15.317], [5.803, 0.553, 14.344], [6.597, 0.917, 16.016], [6.687, 2.473, 19.904], [6.302, 5.469, 14.877], [3.991, 7.493, 18.313], [1.304, 8.87, 13.286], [3.034, 5.294, 15.291], [5.597, 2.425, 16.429], [3.944, 9.54, 16.879], [4.316, 5.347, 13.636], [1.272, 9.208, 16.021], [0.233, 7.943, 11.866], [9.007, 3.778, 18.106], [6.686, 2.276, 11.733], [6.805, 9.526, 16.552], [4.005, 9.665, 19.881], [9.12, 9.533, 14.961], [2.103, 1.772, 16.21], [0.334, 9.896, 14.588]]}, "structure_after_r2SCAN": {"cell_angstrom": [10.5, 10.5, 29.0], "elements": "O O Si O O Si O O O O Si Si O Si O O Si Si Si O Si O O O Si Si O O O O Si Si O O O O Si O O O O O Si O Si Si O Si O O O O Si O O O O O O O O Si O Si Si Si O O Si O O O O O Hf O O O O O O Hf Hf Hf Hf O Hf Hf O O O O O O O Hf O Hf O O O O O O Hf O Hf Hf O O Hf O Hf O O O O O Hf Hf Hf O O Hf O O O Hf O O O Hf Hf O O Hf O O O O Hf Hf O O O O O O Ta Ta O O Ta O Ta O O Ta O O O O Ga O O O O O Ta Ga", "tags": "10011100110111100111001010010100011010000001010000110001011001111111010121122121211112211111222221211221122211222122111111112222111221221211222211111111111111111111111111", "positions_angstrom": [[8.941, 3.364, 12.044], [4.109, 6.675, 7.192], [1.584, 4.051, 7.716], [9.518, 9.207, 11.699], [7.059, 4.757, 10.911], [2.092, 3.374, 10.463], [2.352, 7.379, 5.439], [8.678, 5.124, 7.333], [2.807, 2.051, 9.822], [8.96, 3.375, 9.436], [1.629, 8.667, 6.16], [7.372, 3.623, 12.029], [10.102, 6.31, 12.494], [1.384, 9.033, 9.268], [3.183, 7.621, 14.73], [1.655, 8.47, 7.786], [7.398, 9.168, 8.249], [2.838, 8.284, 13.271], [9.297, 10.079, 10.373], [4.841, 5.464, 16.106], [3.836, 0.393, 6.017], [2.869, 3.189, 7.248], [2.96, 7.065, 12.227], [0.127, 3.354, 7.552], [3.635, 5.595, 12.066], [7.943, 5.652, 5.969], [7.91, 9.407, 5.149], [0.031, 9.945, 9.311], [6.96, 10.434, 7.329], [1.212, 7.823, 10.297], [5.672, 6.67, 7.612], [6.789, 10.482, 5.708], [5.194, 10.15, 5.467], [2.678, 9.969, 9.616], [3.794, 9.559, 13.01], [5.534, 3.272, 6.374], [10.389, 5.767, 13.974], [0.074, 8.82, 5.672], [6.182, 8.06, 8.308], [6.534, 6.389, 6.281], [7.602, 4.289, 5.096], [2.514, 9.981, 5.766], [3.943, 3.288, 6.018], [5.004, 0.765, 10.008], [9.007, 8.393, 5.874], [4.276, 0.523, 13.562], [3.984, 0.674, 7.623], [2.973, 6.073, 6.186], [8.116, 2.613, 6.999], [3.692, 1.853, 5.264], [0.684, 2.824, 10.995], [1.83, 4.413, 9.269], [9.042, 3.619, 7.847], [3.614, 4.779, 5.364], [7.008, 1.477, 5.063], [4.728, 5.864, 10.918], [8.846, 6.849, 5.322], [2.764, 4.28, 11.659], [6.848, 7.064, 14.573], [8.65, 8.45, 7.473], [5.913, 5.393, 8.58], [3.578, 0.735, 9.202], [9.194, 1.129, 10.749], [9.612, 2.664, 10.755], [5.217, 1.978, 11.054], [5.679, 4.854, 10.088], [9.846, 4.286, 14.331], [4.985, 3.38, 10.209], [7.038, 2.917, 5.833], [7.886, 9.633, 9.69], [1.665, 5.462, 6.938], [4.272, 1.625, 12.363], [0.397, 5.809, 23.734], [0.468, 2.806, 16.684], [10.269, 2.108, 18.477], [8.037, 7.55, 21.725], [5.317, 0.555, 21.92], [2.266, 6.054, 16.599], [8.081, 2.298, 23.679], [3.285, 1.481, 17.676], [0.392, 2.309, 23.739], [5.371, 9.026, 18.028], [2.47, 7.535, 19.682], [9.097, 3.441, 15.882], [2.492, 4.16, 19.711], [0.39, 9.312, 23.74], [6.789, 4.05, 23.306], [7.93, 7.446, 19.525], [9.207, 9.159, 20.082], [0.738, 0.944, 14.901], [6.299, 4.174, 18.135], [1.309, 7.87, 18.081], [8.037, 4.048, 21.721], [8.081, 9.295, 23.685], [5.316, 4.055, 21.916], [1.539, 7.56, 23.311], [0.066, 0.557, 21.923], [2.601, 0.587, 19.512], [2.787, 7.566, 21.724], [3.929, 2.219, 20.062], [1.369, 9.434, 19.947], [8.037, 0.547, 21.727], [5.316, 7.558, 21.918], [7.596, 4.822, 15.923], [5.099, 2.465, 18.26], [0.064, 7.56, 21.924], [4.201, 2.306, 22.206], [6.788, 7.55, 23.309], [3.825, 4.206, 18.209], [1.359, 2.475, 19.633], [1.537, 0.56, 23.314], [8.086, 5.794, 23.68], [9.452, 2.304, 22.208], [9.109, 2.32, 20.142], [5.64, 2.303, 23.734], [2.832, 9.311, 23.684], [1.074, 0.51, 17.887], [9.009, 0.492, 18.225], [7.828, 4.08, 19.604], [8.287, 7.94, 15.776], [10.432, 9.335, 18.442], [6.072, 0.559, 18.002], [6.535, 5.832, 19.895], [7.582, 0.514, 19.651], [2.788, 4.058, 21.72], [2.838, 5.81, 23.675], [2.835, 2.313, 23.682], [9.454, 5.804, 22.207], [1.526, 5.543, 14.078], [8.178, 1.711, 15.557], [4.009, 5.83, 20.103], [9.45, 9.307, 22.211], [6.786, 0.55, 23.311], [6.682, 9.162, 19.643], [5.644, 5.804, 23.73], [4.204, 5.807, 22.202], [9.043, 5.782, 20.026], [0.066, 4.055, 21.922], [1.48, 5.799, 19.748], [8.966, 8.004, 17.756], [1.542, 4.057, 23.309], [4.2, 9.307, 22.209], [5.639, 9.303, 23.737], [2.787, 0.564, 21.727], [6.414, 7.2, 17.865], [3.321, 0.928, 14.8], [6.791, 4.128, 13.44], [2.693, 3.356, 15.514], [5.194, 5.728, 18.485], [2.518, 8.046, 16.527], [9.772, 6.758, 15.11], [5.787, 0.414, 14.191], [6.595, 0.771, 15.857], [6.622, 2.3, 19.726], [6.258, 5.363, 14.792], [3.9, 7.333, 18.139], [1.253, 8.757, 13.203], [2.986, 5.15, 15.18], [5.558, 2.255, 16.258], [3.748, 9.436, 16.831], [4.296, 5.278, 13.577], [1.048, 9.016, 15.962], [0.191, 7.837, 11.771], [8.967, 3.631, 17.954], [6.693, 2.19, 11.659], [6.687, 9.358, 16.372], [3.953, 9.49, 19.758], [8.989, 9.449, 14.841], [2.053, 1.62, 16.061], [0.221, 9.758, 14.465]]}, "run_times": ["melt and quench of 2 cells with the learned potential PET-MAD, 64 runs (170 atoms): 2,412 to 5,219 s each on 4 vCPUs (AMD EPYC, Intel Xeon).", "r²SCAN relaxation, 128 runs (170 atoms): 120 to 754 s each on 16 vCPUs (AMD EPYC, Intel Xeon).", "HSE06 single point, 4 runs (170 atoms): 473 to 785 s each on 16 vCPUs (AMD EPYC, Intel Xeon)."]}